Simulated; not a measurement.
{"formula": "SrMg2Bi2", "space_group": "P-3m1", "property": "self-trapping of a carrier as a small polaron", "of": {"carrier": "electron"}, "method": {"name": "r²SCAN+rVV10 supercell at one k-point, searched from several distortions in PBEsol, with the carrier's self-interaction avoided by taking its energy from an orbital of the distorted, neutral cell and its forces from a run with a twentieth of it", "program": "VASP 6.6.1, with our DFT code for the permittivities", "known_error": "In 34 cases in oxides and halides, of which only three were free holes, it agreed with measurement on whether a carrier traps itself."}, "notes": ["A starting distortion around a single atom was calculated for Sr and Mg, and for no other element.", "The values leave out spin–orbit coupling.", "The remaining notes are on the crystal's structure and ground state.", "The ground state's two gaps alone don't show whether spin–orbit coupling has inverted the bands.", "Without spin–orbit coupling, the gap in r²SCAN+rVV10 of a compound of Pb, Bi or Po can be far wider than the real one, as it is in PbTe and Bi₂Te₃.", "With spin–orbit coupling a gap in r²SCAN+rVV10 is usually too narrow, unless the bands are inverted, so it needn't be nearer the real one than the gap without."], "values": {"trapping_energy_eV": 0.0}, "structure": {"cell": {"a": 4.798, "c": 7.936}, "sites": [["Sr", "1a", 0, 0, 0], ["Mg", "2d", "1/3", "2/3", 0.3742], ["Bi", "2d", "1/3", "2/3", 0.7467]], "relaxed_in": "r²SCAN+rVV10", "starting_structure": "a calculated one from the Materials Project"}, "ground_state": {"method": "r²SCAN+rVV10", "program": "our DFT code", "energy_above_hull_meV_per_atom": 0, "magnetic_order": "none"}, "notes_on_the_results": {"notes": ["The supercell has 50 atoms, and its images lie 11.5 Å apart. In that cell, at one mean-value k-point, away from Γ, VASP relaxed two starting distortions with PBEsol, in which none bound the electron, and then the likeliest of them with r²SCAN+rVV10. In r²SCAN+rVV10, at that k-point, the undistorted cell's lowest empty orbital is 40% on Bi, 36% on Sr and 24% on Mg, counting only what lies within spheres about the atoms, which would miss much of it if it is s-like.", "No self-trapped electron was found. From the likeliest starting structure it spread too far to count as localised in both functionals, even when the forces that it exerts on the atoms were artificially increased. So the trapping energy is given as 0. A large polaron, wider than the cell, isn't ruled out."]}, "run_times": {"this_property": ["Our DFT code, r²SCAN single point, 2 runs (5 atoms): 4 s (75 k-points) and 8 s (288 k-points) on 4 vCPUs (AMD EPYC).", "Our DFT code, r²SCAN single point with band energies, 2 runs (5 atoms, 75 k-points): 6 s (bands at 19 k-points) and 8 s (bands at 68 k-points) on 4 vCPUs (AMD EPYC).", "Our DFT code, r²SCAN DFPT Γ-point phonons, permittivity and Born charges with their ground state (5 atoms, 196 k-points, 847-point k-mesh for the density and further k-points of its own for the field's response): 48 s on 16 vCPUs (AMD EPYC)."]}}